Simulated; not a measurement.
{"formula": "Li5Pd6Sn", "space_group": "Cmmm", "property": "Mössbauer parameters", "of": {"nucleus": "119Sn"}, "method": {"name": "r²SCAN", "program": "dft", "known_error": "In our tests its isomer shifts missed 27 measured ones by 0.12 mm/s on average, and its splittings were typically a quarter off, and too large for tin(II)."}, "notes": ["The parameters are for atoms at rest. Velocities are for the γ ray of 23.87 keV. The splitting has the sign of eQVzz, for the excited level's tabulated quadrupole moment Q of −132 mb (Stone, IAEA, INDC(NDS)-0833, 2021).", "The isomer shift is against CaSnO₃ or SnO₂, from the density at the nucleus by a straight line that is fitted to the measured shifts of 27 sites. How well it ranks similar crystals hasn't been tested.", "Spin–orbit coupling is left out, which can move the gradients at and beside Sn. In our tests it moved some heavy elements' by next to nothing, and Bi's in Bi₂Se₃ by over half.", "Where the asymmetry is near 1, the signs and Vzz's axis say little."], "values": {"sites": {"Sn": {"isomer_shift_mm_per_s": 1.51, "quadrupole_splitting_mm_per_s": 0.06, "Vzz_1e21_V_per_m2": -0.63, "asymmetry": 0.93, "Vzz_axis": "along c"}}}, "structure": {"cell": {"a": 4.304, "b": 12.773, "c": 6.044}, "sites": [["Li", "2a", 0, 0, 0], ["Li", "4i", 0, 0.3359, 0], ["Li", "4j", 0, 0.3301, 0.5], ["Pd", "4l", 0, 0.5, 0.2406], ["Pd", "8n", 0, 0.1696, 0.2405], ["Sn", "2d", 0, 0, 0.5]], "relaxed_in": "r²SCAN", "starting_structure": "a calculated one from the Open Quantum Materials Database"}, "ground_state": {"method": "r²SCAN", "program": "dft", "energy_above_hull_meV_per_atom": 0, "magnetic_order": "none"}, "notes_on_the_results": {"notes": ["At Sn, a coarser mesh of k-points changes the quadrupole splitting by 0.01 mm/s.", "By Löwdin's projections, Sn's valence shell holds 1.36 s and 2.84 p electrons, of which the p orbital along the axis of Vzz holds 0.95 electrons, and the two across it 0.95 each on average. These counts move charge from anions to cations, so they compare only between sites with like neighbours, and to about 0.03 electron. In our tests an imbalance of under 0.2 electron followed the gradient poorly. In a few test crystals an s electron was worth about +3.6 mm/s of shift, and a p electron −0.4."]}, "run_times": {"this_property": ["r²SCAN single point with electric field gradients (12 atoms, 1,050 k-points): 14 s on 16 vCPUs (Intel Xeon).", "r²SCAN single point with electric field gradients (12 atoms, 540 k-points): 35 s on 4 vCPUs (Intel Xeon).", "r²SCAN single point (12 atoms, 540 k-points): 46 s on 4 vCPUs (Intel Xeon).", "Together these used 9.1 vCPU-minutes."]}}